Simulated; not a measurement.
{"formula": "YFeIrO6", "space_group": "P-31c", "property": "phonon spectrum", "method": {"name": "harmonic phonons by finite displacements in r²SCAN+U", "program": "Our DFT code for the forces and phonopy 4.13 for the interpolation, with our own scripts for the force constants and sums", "known_error": "In our tests of r²SCAN, 11 of 136 crystals with a measured structure had an imaginary mode, and in 7 crystals whose lowest mode was at 20i to 73i cm⁻¹, VASP's lay within 9 cm⁻¹ of it."}, "notes": ["The force constants are from frozen waves at 4 distinct wavevectors, on a superlattice that is at least 10 Å across. The softest waves were calculated again with more k-points.", "The zone's boundary is listed only where a wave doubles the cell.", "The forces are those of its calculated ferrimagnetic order at 0 K.", "The dispersion's lines are in the reciprocal axes of the conventional cell, and run from Γ up to the wave that doubles the primitive cell. A point with * is interpolated, which is least sure for the lowest branches, and can make a real mode imaginary. Without the LO–TO splitting, its longitudinal modes may be too low at ζ = 0, and any interpolated point is less sure.", "A negative frequency is an imaginary one.", "The values leave out spin–orbit coupling.", "The remaining notes are on the crystal's structure and ground state.", "The magnetic orders were compared without spin–orbit coupling, which is strong on Ir, and can change which is lowest.", "r²SCAN+U can choose the wrong magnetic order, or give one to a crystal that really has none."], "caution": "Some of these results are doubtful; see the notes after them.", "structure": {"cell": {"a": 5.292, "c": 8.571}, "sites": [["Y", "2c", "1/3", "2/3", 0.25], ["Fe", "2b", 0, 0, 0], ["Ir", "2d", "2/3", "1/3", 0.25], ["O", "12i", 0.0434, 0.353, 0.6228]], "relaxed_in": "r²SCAN+U (U = 2.5 eV on Fe)", "starting_structure": "a calculated one from the Alexandria database"}, "values": {"has_imaginary_modes": true, "most_imaginary_frequency_cm-1": -24, "most_imaginary_at": "M", "highest_frequency_cm-1": 703, "optical_frequencies_at_gamma_cm-1": [-18, 46, 101, 101, 136, 136, 138, 143, 165, 165, 195, 195, 215, 215, 230, 233, 233, 255, 264, 264, 316, 316, 324, 335, 335, 377, 399, 399, 414, 418, 420, 438, 438, 446, 446, 449, 449, 490, 521, 522, 522, 525, 559, 559, 564, 564, 590, 590, 669, 688, 697], "frequencies_at_zone_boundary_cm-1": {"M": [-24, 61, 87, 91, 91, 110, 121, 131, 133, 137, 161, 164, 183, 186, 205, 208, 219, 222, 236, 245, 250, 254, 267, 281, 321, 322, 329, 372, 387, 391, 404, 413, 425, 426, 434, 436, 443, 450, 455, 459, 509, 517, 518, 520, 552, 558, 566, 572, 588, 593, 658, 669, 685, 692], "A": [35, 35, 64, 64, 64, 64, 96, 96, 168, 168, 168, 168, 202, 202, 202, 202, 233, 233, 242, 242, 242, 242, 283, 283, 328, 328, 328, 328, 404, 404, 421, 421, 421, 421, 428, 428, 446, 446, 446, 446, 521, 521, 536, 536, 536, 536, 582, 582, 582, 582, 630, 630, 695, 695], "L": [41, 41, 90, 90, 101, 101, 127, 127, 146, 146, 152, 152, 183, 183, 218, 218, 219, 219, 230, 230, 249, 249, 280, 280, 316, 316, 352, 352, 386, 386, 414, 414, 426, 426, 435, 435, 450, 450, 452, 452, 510, 510, 528, 528, 539, 539, 580, 580, 582, 582, 672, 672, 683, 683]}, "dispersion_cm-1": {"(ζ, 0, 0)": {"ζ = 0": [-18, 0, 0, 0, 46, 101, 101, 136, 136, 138, 143, 165, 165, 195, 195, 215, 215, 230, 233, 233, 255, 264, 264, 316, 316, 324, 335, 335, 377, 399, 399, 414, 418, 420, 438, 438, 446, 446, 449, 449, 490, 521, 522, 522, 525, 559, 559, 564, 564, 590, 590, 669, 688, 697], "ζ = 1/4*": [-12, 39, 62, 76, 96, 108, 112, 121, 142, 147, 157, 164, 170, 190, 194, 198, 215, 230, 233, 235, 250, 269, 271, 303, 321, 330, 334, 340, 385, 391, 412, 421, 424, 427, 436, 437, 437, 440, 453, 453, 504, 505, 518, 524, 541, 556, 563, 565, 570, 592, 628, 675, 675, 703], "ζ = 1/2": [-24, 61, 87, 91, 91, 110, 121, 131, 133, 137, 161, 164, 183, 186, 205, 208, 219, 222, 236, 245, 250, 254, 267, 281, 321, 322, 329, 372, 387, 391, 404, 413, 425, 426, 434, 436, 443, 450, 455, 459, 509, 517, 518, 520, 552, 558, 566, 572, 588, 593, 658, 669, 685, 692]}, "(ζ, ζ, 0)": {"ζ = 0": [-18, 0, 0, 0, 46, 101, 101, 136, 136, 138, 143, 165, 165, 195, 195, 215, 215, 230, 233, 233, 255, 264, 264, 316, 316, 324, 335, 335, 377, 399, 399, 414, 418, 420, 438, 438, 446, 446, 449, 449, 490, 521, 522, 522, 525, 559, 559, 564, 564, 590, 590, 669, 688, 697], "ζ = 1/3*": [51, 51, 82, 108, 108, 112, 132, 132, 142, 153, 153, 156, 174, 174, 221, 221, 223, 225, 230, 234, 234, 267, 268, 268, 317, 317, 359, 359, 378, 384, 413, 413, 421, 427, 427, 439, 448, 450, 450, 454, 506, 506, 524, 546, 551, 551, 563, 563, 601, 601, 654, 682, 682, 694], "ζ = 1/2": [-24, 61, 87, 91, 91, 110, 121, 131, 133, 137, 161, 164, 183, 186, 205, 208, 219, 222, 236, 245, 250, 254, 267, 281, 321, 322, 329, 372, 387, 391, 404, 413, 425, 426, 434, 436, 443, 450, 455, 459, 509, 517, 518, 520, 552, 558, 566, 572, 588, 593, 658, 669, 685, 692]}, "(0, 0, ζ)": {"ζ = 0": [-18, 0, 0, 0, 46, 101, 101, 136, 136, 138, 143, 165, 165, 195, 195, 215, 215, 230, 233, 233, 255, 264, 264, 316, 316, 324, 335, 335, 377, 399, 399, 414, 418, 420, 438, 438, 446, 446, 449, 449, 490, 521, 522, 522, 525, 559, 559, 564, 564, 590, 590, 669, 688, 697], "ζ = 1/4*": [14, 34, 34, 44, 54, 88, 88, 127, 149, 149, 171, 171, 193, 193, 196, 212, 212, 234, 234, 234, 256, 256, 262, 310, 321, 321, 333, 333, 388, 406, 406, 415, 421, 428, 434, 434, 445, 445, 448, 448, 507, 525, 526, 526, 546, 549, 549, 573, 573, 588, 588, 668, 690, 699], "ζ = 1/2": [35, 35, 64, 64, 64, 64, 96, 96, 168, 168, 168, 168, 202, 202, 202, 202, 233, 233, 242, 242, 242, 242, 283, 283, 328, 328, 328, 328, 404, 404, 421, 421, 421, 421, 428, 428, 446, 446, 446, 446, 521, 521, 536, 536, 536, 536, 582, 582, 582, 582, 630, 630, 695, 695]}}, "density_of_states": {"bin_width_cm-1": 40, "percent_of_modes": [2, 3, 7, 8, 6, 10, 6, 4, 5, 4, 12, 7, 4, 8, 6, 1, 3, 3], "percent_imaginary": 0.3}, "mean_frequency_cm-1": null, "zero_point_energy_meV_per_atom": null, "vibrational_entropy_J_per_K_mol_atoms": null, "isochoric_heat_capacity_J_per_K_mol_atoms": null}, "ground_state": {"method": "r²SCAN+U", "program": "our DFT code", "energy_above_hull_meV_per_atom": 168, "magnetic_order": "ferrimagnetic"}, "notes_on_the_results": {"notes": ["With so small a gap the electrons are smeared by 0.15 eV, as a metal's are, which can put some of them across it.", "The band gap in r²SCAN+U is too small for Born charges, so the LO–TO splitting is left out near Γ, and the top of each band of modes may be too low. So may the highest frequency, and any gap between the bands may be too wide or not be real.", "There are imaginary modes at 2 of the 4 wavevectors that were calculated. The lowest calculated mode is 24i cm⁻¹ at M. It has 73% of its kinetic energy on Y, 16% on Fe and 11% on O. Y moves furthest. So the crystal would probably distort at 0 K, unless zero-point motion prevents it. Heat can make such a structure stable, which harmonic phonons can't show.", "The sums over the modes don't count as values, since they need every mode to be real. With every imaginary mode, which is 0.3% of all, taken as a real one of the same size, the sums over the zone give a mean frequency of 346 cm⁻¹, a zero-point energy of 64.3 meV per atom, and at 298 K an entropy of 20.5 and a heat capacity of 19.3 J/(K·mol of atoms). The lowest gap in the spectrum runs from 461 to 490 cm⁻¹.", "The remaining notes are on the crystal's structure and ground state.", "The crystal has moments on Ir, which has no U, and in our tests on such compounds so narrow a gap in r²SCAN+U was typically a seventh of HSE06's."]}, "run_times": {"this_property": ["Our DFT code, r²SCAN+U single point, 77 runs (spin-polarised): from 19 s (18 atoms, 192 k-points) to 8.7 min (36 atoms, 300 k-points) on 16 vCPUs, summing to 3.0 h.", "phonopy, phonon spectrum and thermal properties from given force constants (18 atoms): 2 s on 4 vCPUs (AMD EPYC).", "phonopy, phonon density of states from given force constants (18 atoms): 2 s on 4 vCPUs (AMD EPYC).", "phonopy, phonon dispersion from given force constants (18 atoms): 1 s on 4 vCPUs (AMD EPYC).", "Together these used 48 vCPU-hours."]}}